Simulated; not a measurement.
{"formula": "PdGa6Al", "space_group": "C2/m", "property": "plasma frequency and Fermi velocity", "method": {"name": "r²SCAN", "program": "The DFT code and BoltzTraP2 26.3.1", "known_error": "In our tests on 28 metals, its plasma frequencies missed the measured ones by 13% in the median and were mostly too high, most of all in the magnets Fe and FeSn, at 1.7 and 2.6 times the measured."}, "notes": ["BoltzTraP2 interpolated the bands from 3070 irreducible k-points. The sums over the Fermi surface are at 300 K, without spin–orbit coupling. The plasma frequency is Drude's, unscreened. All electrons are taken to have one mean free path λ, which isn't calculated. Correlations that make electrons heavier are left out."], "structure": {"cell": {"a": 4.536, "b": 11.845, "c": 5.236, "beta": 89.35}, "sites": [["Pd", "2a", 0, 0, 0], ["Ga", "4i", 0.5024, 0, 0.7522], ["Ga", "8j", 0.1142, 0.199, 0.2474], ["Al", "2c", 0, 0, 0.5]], "relaxed_in": "r²SCAN", "starting_structure": "a calculated one from the Alexandria database"}, "values": {"plasma_frequency_eV": 6.06, "rms_fermi_velocity_1e5_m_per_s": 9.06, "resistivity_times_mean_free_path_1e-16_ohm_m2": 13.0, "lowest_plasma_frequency_eV": 5.05, "highest_plasma_frequency_eV": 7.56, "resistivity_times_mean_free_path_along_best_axis_1e-16_ohm_m2": 9.51, "resistivity_times_mean_free_path_along_worst_axis_1e-16_ohm_m2": 16.7}, "ground_state": {"method": "r²SCAN", "program": "dft", "energy_above_hull_meV_per_atom": 109, "magnetic_order": "none"}, "notes_on_the_results": {"notes": ["The plasma frequency is 7.56 eV at 3° from c, 5.23 along b and 5.05 at 3° from the normal to the bc plane, with a root mean square of 6.06. On their own k-mesh, these sums have 0.30 states per eV and atom at the Fermi level.", "The resistivity times λ is 9.51 × 10⁻¹⁶ Ω m² at 5° from c, 15.4 along b and 16.7 at 5° from the normal to the bc plane, with a harmonic mean of 13.0."]}, "run_times": {"this_property": ["r²SCAN single point with band energies, 8 runs (8 atoms, 320 k-points): from 11 s (bands at 320 k-points) to 41 s (bands at 1,535 k-points) on 16 vCPUs (Intel Xeon), summing to 3.0 min.", "BoltzTraP2, band interpolation and Boltzmann transport, 4 runs (8 atoms, 6 bands): from 13 s (408 irreducible k-points) to 48 s (3,070 irreducible k-points) on 4 vCPUs (AMD EPYC), summing to 88 s.", "Together these used 53 vCPU-minutes."]}}